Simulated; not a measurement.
{"formula": "Sm3OsO7", "space_group": "Cmcm", "property": "band gap and magnetic moments under pressure", "method": {"name": "r²SCAN, from cells of slightly less and more volume with the shape and atoms relaxed, at 0 K", "program": "our DFT code", "known_error": "In our tests of r²SCAN on nine mostly stiff crystals without moments, the gap's dE/d ln V was on average 1.0 eV from the measured one and its dE/dP 7 meV per GPa, though a soft crystal's error per GPa can be many times that, and those tests say nothing of a magnet's slopes; none of those tests used our PAW files with 4f in the core."}, "notes": ["With 4f held in the core, the band edges are those of the other electrons, and the real crystal may have a 4f level between them.", "The slopes leave out spin–orbit coupling, which can change them.", "The remaining notes are on the crystal's structure and ground state.", "Sm is calculated as trivalent, with its 4f electrons held in the core, so their moment and levels are left out. Its PAW file is pslibrary's, regenerated with an added f projector that was set by agreement with VASP.", "Sm's empty 4f level may really lie below the conduction band, and narrow the gap.", "With spin–orbit coupling a gap in r²SCAN is usually too narrow, so it needn't be nearer the real one than the gap without.", "The ground state's values with spin–orbit coupling are our DFT code's without it, plus the changes that VASP finds in r²SCAN, since our DFT code can't add it with our PAW files that hold 4f electrons in the core.", "The magnetic orders were compared without spin–orbit coupling, which is strong on Os, and can change which is lowest.", "r²SCAN can choose the wrong magnetic order, or give one to a crystal that really has none."], "caution": "The crystal's structure or ground state is in some doubt; see the notes after the results.", "values": {"gap_slope_with_pressure_meV_per_GPa": -15.2, "gap_slope_with_log_volume_eV": 2.17, "least_direct_gap_slope_with_log_volume_eV": 1.96, "log_moment_slope_with_log_volume": -0.05, "hydrostatic_bulk_modulus_GPa": 142}, "structure": {"cell": {"a": 10.755, "b": 7.398, "c": 7.473}, "sites": [["Sm", "4a", 0, 0, 0], ["Sm", "8g", 0.2252, 0.3, 0.25], ["Os", "4b", 0, 0.5, 0], ["O", "4c", 0, 0.424, 0.25], ["O", "8g", 0.1321, 0.0251, 0.25], ["O", "16h", 0.126, 0.3114, 0.5367]], "relaxed_in": "r²SCAN", "starting_structure": "a measured one from the Crystallography Open Database"}, "ground_state": {"method": "r²SCAN", "program": "our DFT code", "energy_above_hull_meV_per_atom": 5, "band_gap_eV": 1.28, "band_gap_with_spin_orbit_eV": 0.94, "magnetic_order_without_4f_moments": "antiferromagnetic"}, "notes_on_the_results": {"notes": ["With 2% less and more volume (steps of 0.02 in ln V), and the shape and atoms relaxed, in the same magnetic order, the pressure changes by +2.93 and −2.76 GPa, which is a bulk modulus of 142 GPa. Each 1% of volume changes a by 0.15%, b by 0.55% and c by 0.30%.", "The r²SCAN gap changes by −43 meV when squeezed and by +44 meV when stretched, so dE/d ln V is 2.17 eV and dE/dP is −15.2 meV per GPa.", "The least direct gap changes by −38 meV when squeezed and by +40 meV when stretched, so its dE/d ln V is 1.96 eV and its dE/dP is −13.8 meV per GPa.", "The integral of the spin density's size, which is 0.25 μB per atom, changes by +0.05% when squeezed and by −0.15% when stretched, so d ln m/d ln V is −0.05.", "The remaining notes are on the crystal's structure and ground state.", "The crystal lies 5 meV per atom above another structure of this formula, in space group Pna2_1.", "The ground state's band edges weren't searched for again with spin–orbit coupling, so its gap with that may be too wide.", "Without a U, the gap in r²SCAN of a compound with moments on an open d shell can be several times too narrow."]}, "run_times": {"this_property": ["Our DFT code, r²SCAN relaxation in a fixed cell, 7 runs (44 atoms, 75 k-points, spin-polarised): from 58 s (1 step) to 2.9 min (4 steps) on 16 vCPUs (AMD EPYC), summing to 13 min.", "Our DFT code, r²SCAN single point with band energies, 3 runs (44 atoms, 75 k-points, bands at 39 k-points, spin-polarised): 66 to 82 s each on 16 vCPUs (AMD EPYC), summing to 3.6 min.", "Together these used 4.3 vCPU-hours."]}}